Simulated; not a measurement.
{"material": "amorphous AlTaO₄ on monolayer WS₂", "family": "amorphous insulators on monolayer channels", "design": {"channel": "WS2", "host": "Ta", "guest": "Al", "share": 0.5, "nitrogen": 0}, "what": "one periodic stack of amorphous AlTaO₄ and monolayer WS₂, with two interfaces", "formula": "Al20Ta20W12H8O84S24", "method": "A stack is periodic, with one perfect trigonal prismatic sheet of 12 formula units between the two faces of a film of the insulator. The film was melted and quenched alone by the learned potential PET-MAD, with every mass set to 25 u, and four hydrogens on each face, which extra anions balance (two H₂O in an oxide). Restraints kept it within 21 Å, the anions apart, and each hydrogen on an anion near its face. That potential, with D3's dispersion, laid the sheet on the film and set the stack's height. Then r²SCAN+rVV10 relaxed its atoms for up to about eight steps at Γ, and r²SCAN at one other k-point lined up the sheet and the film's middle by the potentials at their atoms. The insulator's edges are medians over 6 cells of the glass alone, which PET-MAD quenched and r²SCAN relaxed. They are from PBE0 with 1/ε∞ of exact exchange, in one snapshot of PET-MAD's zero-point and 300 K vibrations. The sheet is cut from the 2H crystal, as r²SCAN+rVV10 relaxes that. Its edges are the free sheet's in HSE06, each moved as spin–orbit coupling moves r²SCAN's. The code is our DFT code, but for the crystal, the spin–orbit shifts and the glass's ε∞, which are VASP's.", "check_against_measurements": {"summary": "This method failed its check, against 20 barriers for holes by photoemission on MoS₂ and WS₂ of one or more layers. A change of insulator was 1.31 eV off (root mean square), where 0.5 was allowed and predicting no change gives 1.28. The values were 1.0 eV off, and the worst, one each of TiO₂ and ZnO, 2.5 eV. Three changes of channel on silica were 0.95 eV off, against 0.57. Six conduction edges by internal photoemission were from 0.4 eV too low to 1.4 eV too high. These figures are from before hydrogen was tethered to the anions in the melt. The channel's gap, which the barrier for electrons subtracts, is unchecked, as are the density, the permittivity and the bonds.", "properties": {}}, "caveats": ["The barriers rest on the dipoles of the film's faces, which the potential and the assumed amount of hydrogen set, and the standard errors leave that out. The potential feels no long-range field, and nothing keeps a film unpolarised. So a stack's barriers are for the film's middle, between faces whose own can differ by 2 eV. An insulator that is grown on a sheet may meet it quite differently, and its screening of the sheet's gap isn't included.", "A stack has a gap if r²SCAN gives it over 0.3 eV at its one k-point. The others are averaged in, and the mean is unsound if they are the majority.", "By our own rule, a cell is partly crystallised if its cations' strongest Bragg peak is over half a perfect crystal's. Glassy ones have 0.15 to 0.4 of it, and some lie between.", "The hybrid's gaps of these glasses can miss those of real films by about 2 eV either way. Silica's is 9.9 eV against a measured 8.9 (Afanas'ev and Stesmans, 2000).", "The quick quench leaves defects in some films, such as molecules of water, or silicon with under four anions."], "against_photoemission": "This very pair wasn't compared. In the check's Al₂O₃ on monolayer WS₂, the barrier for holes is 0.32 eV above one group's measured value. This design may miss by another amount.", "this_stack": {"electron_barrier_ev": 1.365, "hole_barrier_ev": 2.907, "r2scan_gap_at_one_k_point_ev": 2.405}, "mean_of_all_stacks": {"electron_barrier_ev": 1.162, "hole_barrier_ev": 3.11, "percent_with_a_gap": 100.0}, "partly_crystallised": false, "strongest_bragg_peak_of_the_cations": 0.249, "closest_pair_across_without_hydrogen": {"atoms": "S–O", "angstrom": 2.91}, "hydrogens_on_no_anion": 0, "oxygens_with_two_or_more_hydrogens": 0, "quench_ps": 13.8, "structure_from_learned_potential": {"lattice_angstrom": [[10.97, 0.0, 0.0], [-5.485, 9.5, 0.0], [0.0, 0.0, 25.653]], "sites_fractional": [["W", 0.1745, 0.663, 0.0575], ["S", 0.8408, 0.3312, 0.9967], ["S", 0.8434, 0.3318, 0.1183], ["W", 0.3421, 0.9981, 0.0577], ["S", 0.0088, 0.6644, 0.9968], ["S", 0.0091, 0.665, 0.1188], ["W", 0.1756, 0.1649, 0.0565], ["S", 0.8428, 0.831, 0.9965], ["S", 0.8433, 0.8325, 0.1185], ["W", 0.3415, 0.4975, 0.0569], ["S", 0.0083, 0.1642, 0.9958], ["S", 0.0089, 0.1653, 0.117], ["W", 0.5093, 0.831, 0.058], ["S", 0.1757, 0.4985, 0.9959], ["S", 0.1752, 0.4974, 0.1181], ["W", 0.5092, 0.3317, 0.0569], ["S", 0.1754, 0.9968, 0.9964], ["S", 0.1757, 0.9994, 0.1175], ["W", 0.6764, 0.665, 0.0577], ["S", 0.3428, 0.331, 0.9954], ["S", 0.3417, 0.3307, 0.1175], ["W", 0.8422, 0.9976, 0.0571], ["S", 0.5097, 0.6648, 0.9968], ["S", 0.5083, 0.6639, 0.1184], ["W", 0.6759, 0.1645, 0.0581], ["S", 0.3416, 0.8309, 0.9974], ["S", 0.3417, 0.8312, 0.1185], ["W", 0.8427, 0.4984, 0.0578], ["S", 0.5091, 0.1631, 0.9974], ["S", 0.5084, 0.1658, 0.1182], ["W", 0.0088, 0.8309, 0.0576], ["S", 0.6773, 0.4995, 0.9969], ["S", 0.6751, 0.4975, 0.1185], ["W", 0.0092, 0.3319, 0.0567], ["S", 0.6747, 0.9976, 0.997], ["S", 0.6769, 0.9979, 0.1184], ["O", 0.7892, 0.4245, 0.5567], ["O", 0.8252, 0.0493, 0.4175], ["O", 0.1141, 0.5138, 0.5942], ["O", 0.0673, 0.3238, 0.4527], ["Ta", 0.9993, 0.7852, 0.6368], ["O", 0.6891, 0.0292, 0.8694], ["O", 0.5125, 0.7657, 0.8031], ["O", 0.5113, 0.2875, 0.594], ["Al", 0.0092, 0.9931, 0.5364], ["Al", 0.8884, 0.336, 0.7425], ["Ta", 0.4018, 0.6766, 0.735], ["O", 0.3123, 0.5421, 0.5228], ["Al", 0.966, 0.5356, 0.8449], ["Ta", 0.2506, 0.8885, 0.3744], ["O", 0.8088, 0.7011, 0.631], ["O", 0.3435, 0.0452, 0.3249], ["O", 0.3443, 0.5684, 0.4309], ["O", 0.2764, 0.2841, 0.4146], ["O", 0.5348, 0.4196, 0.6852], ["O", 0.8566, 0.6018, 0.4637], ["O", 0.4832, 0.1691, 0.5004], ["O", 0.5664, 0.3174, 0.8965], ["O", 0.4494, 0.782, 0.8893], ["O", 0.4121, 0.4871, 0.872], ["O", 0.1198, 0.4518, 0.3507], ["Ta", 0.3368, 0.1944, 0.464], ["Ta", 0.9542, 0.7595, 0.2746], ["O", 0.9969, 0.704, 0.8027], ["O", 0.7707, 0.2205, 0.494], ["O", 0.8227, 0.5977, 0.2392], ["O", 0.9052, 0.0563, 0.5081], ["Ta", 0.0838, 0.0715, 0.7002], ["Ta", 0.5724, 0.1225, 0.7317], ["O", 0.865, 0.3741, 0.2896], ["O", 0.7163, 0.6389, 0.7662], ["O", 0.0159, 0.1833, 0.868], ["Al", 0.7297, 0.746, 0.5791], ["O", 0.8798, 0.8449, 0.409], ["Al", 0.0853, 0.0961, 0.8316], ["O", 0.8375, 0.8304, 0.3024], ["Ta", 0.926, 0.7008, 0.3981], ["Ta", 0.9403, 0.5739, 0.5232], ["O", 0.176, 0.0888, 0.5058], ["O", 0.0743, 0.5508, 0.4927], ["Al", 0.5771, 0.9051, 0.5693], ["Ta", 0.2626, 0.4094, 0.3638], ["Al", 0.1852, 0.49, 0.4722], ["O", 0.5678, 0.0387, 0.2255], ["Al", 0.7154, 0.9331, 0.6727], ["O", 0.0692, 0.8412, 0.3405], ["O", 0.0738, 0.8937, 0.7014], ["O", 0.4997, 0.3525, 0.7934], ["O", 0.3502, 0.429, 0.6087], ["O", 0.9652, 0.3524, 0.684], ["Al", 0.4687, 0.5598, 0.4899], ["O", 0.8455, 0.5828, 0.3415], ["O", 0.0374, 0.7166, 0.5731], ["O", 0.6264, 0.6685, 0.4589], ["Al", 0.7507, 0.4488, 0.2789], ["O", 0.2538, 0.1606, 0.86], ["O", 0.6031, 0.0729, 0.5806], ["O", 0.8403, 0.5872, 0.8731], ["Ta", 0.5056, 0.2197, 0.3434], ["O", 0.1114, 0.5918, 0.8844], ["O", 0.0439, 0.6504, 0.6822], ["O", 0.6461, 0.1763, 0.3352], ["O", 0.4341, 0.1225, 0.6921], ["O", 0.1296, 0.1322, 0.2154], ["O", 0.6868, 0.7104, 0.8681], ["Ta", 0.7288, 0.1608, 0.2676], ["O", 0.3654, 0.8082, 0.3711], ["Ta", 0.0738, 0.2195, 0.2632], ["O", 0.2901, 0.0132, 0.4277], ["O", 0.1045, 0.7311, 0.4166], ["O", 0.0399, 0.9532, 0.6019], ["O", 0.1254, 0.1454, 0.7659], ["O", 0.853, 0.3532, 0.8671], ["O", 0.7138, 0.3053, 0.7426], ["O", 0.996, 0.4896, 0.7787], ["Ta", 0.8054, 0.9503, 0.3477], ["O", 0.9732, 0.1173, 0.3251], ["Al", 0.5533, 0.4891, 0.7448], ["O", 0.5775, 0.3812, 0.3039], ["O", 0.566, 0.7793, 0.6976], ["O", 0.6799, 0.2967, 0.2294], ["Ta", 0.3064, 0.5713, 0.5979], ["O", 0.8588, 0.1869, 0.7798], ["Al", 0.4268, 0.2587, 0.6578], ["O", 0.2665, 0.7289, 0.7576], ["Ta", 0.641, 0.2261, 0.5403], ["O", 0.6311, 0.8266, 0.3901], ["O", 0.9467, 0.9212, 0.8257], ["O", 0.7031, 0.8817, 0.6056], ["Al", 0.9029, 0.1853, 0.467], ["O", 0.2424, 0.2931, 0.3079], ["O", 0.6112, 0.8807, 0.5044], ["O", 0.8953, 0.0143, 0.6867], ["Al", 0.4774, 0.4172, 0.5713], ["O", 0.0589, 0.8794, 0.2253], ["O", 0.6561, 0.0487, 0.6907], ["Al", 0.0857, 0.6675, 0.7527], ["O", 0.5024, 0.0205, 0.7946], ["Ta", 0.8556, 0.1897, 0.8509], ["O", 0.117, 0.404, 0.2475], ["O", 0.8482, 0.818, 0.5246], ["O", 0.2394, 0.1887, 0.6613], ["O", 0.2658, 0.581, 0.6757], ["O", 0.6954, 0.9863, 0.303], ["O", 0.882, 0.1626, 0.2355], ["Al", 0.5126, 0.6681, 0.86], ["O", 0.4171, 0.5718, 0.3387], ["Al", 0.0494, 0.477, 0.2923], ["O", 0.4113, 0.5228, 0.7569], ["Ta", 0.8316, 0.7269, 0.8232], ["O", 0.0905, 0.6547, 0.277], ["O", 0.4194, 0.7658, 0.5915], ["Al", 0.4502, 0.7097, 0.3824], ["O", 0.5032, 0.2721, 0.41], ["Al", 0.5332, 0.9158, 0.8369], ["Al", 0.0778, 0.513, 0.6606], ["Ta", 0.7445, 0.8663, 0.464], ["O", 0.576, 0.5999, 0.5568], ["Ta", 0.4249, 0.3269, 0.8578], ["O", 0.4261, 0.38, 0.5033], ["H", 0.1082, 0.0291, 0.2172], ["H", 0.1594, 0.6977, 0.2497], ["H", 0.5371, 0.9403, 0.2301], ["H", 0.5927, 0.2575, 0.2104], ["H", 0.2006, 0.6717, 0.8761], ["H", 0.6504, 0.3158, 0.8854], ["H", 0.7737, 0.5446, 0.9013], ["H", 0.4422, 0.7996, 0.9259]]}, "structure_after_r2scan": {"lattice_angstrom": [[10.97, 0.0, 0.0], [-5.485, 9.5, 0.0], [0.0, 0.0, 25.653]], "sites_fractional": [["W", 0.1901, 0.6592, 0.0572], ["S", 0.8569, 0.3267, 0.9957], ["S", 0.8597, 0.3278, 0.1181], ["W", 0.3578, 0.9947, 0.0575], ["S", 0.0246, 0.6608, 0.9961], ["S", 0.0244, 0.6603, 0.1187], ["W", 0.1911, 0.1605, 0.0561], ["S", 0.859, 0.8271, 0.9955], ["S", 0.8581, 0.8277, 0.1183], ["W", 0.3577, 0.4938, 0.0563], ["S", 0.0241, 0.1601, 0.9949], ["S", 0.0242, 0.1613, 0.1166], ["W", 0.5252, 0.8273, 0.0575], ["S", 0.1916, 0.4948, 0.995], ["S", 0.1912, 0.4926, 0.1178], ["W", 0.5249, 0.3274, 0.0562], ["S", 0.1912, 0.9929, 0.9955], ["S", 0.1914, 0.9955, 0.1178], ["W", 0.692, 0.6612, 0.0569], ["S", 0.3582, 0.3271, 0.9947], ["S", 0.3576, 0.327, 0.1173], ["W", 0.858, 0.9936, 0.0564], ["S", 0.5254, 0.6614, 0.9957], ["S", 0.5243, 0.6595, 0.118], ["W", 0.6916, 0.1603, 0.0575], ["S", 0.3571, 0.8274, 0.9973], ["S", 0.3574, 0.8268, 0.1185], ["W", 0.8583, 0.4942, 0.0571], ["S", 0.5248, 0.1589, 0.9963], ["S", 0.5246, 0.1621, 0.1181], ["W", 0.0249, 0.8272, 0.0573], ["S", 0.6926, 0.4953, 0.9958], ["S", 0.6908, 0.4937, 0.1179], ["W", 0.025, 0.3277, 0.056], ["S", 0.6909, 0.9938, 0.996], ["S", 0.6927, 0.9936, 0.1183], ["O", 0.7951, 0.4214, 0.5582], ["O", 0.8314, 0.0539, 0.4188], ["O", 0.0987, 0.518, 0.5913], ["O", 0.0606, 0.3321, 0.459], ["Ta", 0.9923, 0.7886, 0.6385], ["O", 0.6737, 0.0253, 0.8677], ["O", 0.5025, 0.7616, 0.8014], ["O", 0.5034, 0.2892, 0.5938], ["Al", 0.005, 0.9961, 0.538], ["Al", 0.8746, 0.3334, 0.7407], ["Ta", 0.3892, 0.673, 0.7341], ["O", 0.3144, 0.55, 0.5219], ["Al", 0.9501, 0.5321, 0.8438], ["Ta", 0.25, 0.8875, 0.3749], ["O", 0.802, 0.7027, 0.6323], ["O", 0.3393, 0.0404, 0.324], ["O", 0.3503, 0.5712, 0.4303], ["O", 0.2698, 0.2863, 0.4159], ["O", 0.5263, 0.4188, 0.6846], ["O", 0.8745, 0.6118, 0.4704], ["O", 0.4816, 0.1753, 0.4999], ["O", 0.5533, 0.3123, 0.8962], ["O", 0.4347, 0.7775, 0.887], ["O", 0.4034, 0.4858, 0.8705], ["O", 0.1269, 0.4515, 0.3527], ["Ta", 0.332, 0.1948, 0.4643], ["Ta", 0.9572, 0.7643, 0.2773], ["O", 0.9831, 0.7008, 0.8019], ["O", 0.7629, 0.2183, 0.4925], ["O", 0.8298, 0.6002, 0.2426], ["O", 0.9009, 0.0593, 0.5103], ["Ta", 0.0737, 0.0741, 0.6982], ["Ta", 0.5602, 0.1197, 0.7308], ["O", 0.8706, 0.3782, 0.2932], ["O", 0.7, 0.6353, 0.7667], ["O", 0.0009, 0.182, 0.8658], ["Al", 0.7248, 0.7464, 0.5795], ["O", 0.8831, 0.8467, 0.4118], ["Al", 0.0726, 0.0959, 0.83], ["O", 0.8355, 0.8304, 0.3034], ["Ta", 0.9264, 0.6984, 0.4012], ["Ta", 0.9566, 0.574, 0.5283], ["O", 0.1715, 0.0892, 0.5066], ["O", 0.1006, 0.5827, 0.4914], ["Al", 0.5714, 0.9057, 0.5678], ["Ta", 0.2751, 0.4163, 0.3627], ["Al", 0.1897, 0.4989, 0.4703], ["O", 0.5775, 0.0455, 0.2266], ["Al", 0.7031, 0.9301, 0.6723], ["O", 0.0647, 0.8451, 0.344], ["O", 0.0669, 0.8981, 0.7025], ["O", 0.4859, 0.3484, 0.7928], ["O", 0.3429, 0.4369, 0.608], ["O", 0.9533, 0.3516, 0.6821], ["Al", 0.471, 0.5634, 0.4897], ["O", 0.8399, 0.5795, 0.3455], ["O", 0.0372, 0.7267, 0.575], ["O", 0.6289, 0.6691, 0.4585], ["Al", 0.7532, 0.4511, 0.282], ["O", 0.24, 0.1577, 0.8586], ["O", 0.5992, 0.0741, 0.5795], ["O", 0.8263, 0.5846, 0.8722], ["Ta", 0.4995, 0.2181, 0.3416], ["O", 0.097, 0.5853, 0.882], ["O", 0.0329, 0.65, 0.6823], ["O", 0.6448, 0.1808, 0.3364], ["O", 0.422, 0.1182, 0.6905], ["O", 0.1397, 0.1395, 0.216], ["O", 0.6775, 0.7135, 0.8687], ["Ta", 0.7363, 0.167, 0.2699], ["O", 0.3711, 0.8134, 0.3733], ["Ta", 0.0824, 0.2244, 0.2643], ["O", 0.2815, 0.0089, 0.4289], ["O", 0.104, 0.7175, 0.4113], ["O", 0.0322, 0.9585, 0.6043], ["O", 0.1127, 0.1461, 0.7642], ["O", 0.8348, 0.3493, 0.8648], ["O", 0.7002, 0.3035, 0.7403], ["O", 0.9818, 0.4861, 0.7773], ["Ta", 0.8142, 0.9559, 0.3492], ["O", 0.9837, 0.1205, 0.3263], ["Al", 0.539, 0.4851, 0.7446], ["O", 0.5757, 0.3819, 0.3031], ["O", 0.5533, 0.7753, 0.6964], ["O", 0.689, 0.303, 0.2312], ["Ta", 0.2962, 0.5755, 0.5957], ["O", 0.8407, 0.1831, 0.7781], ["Al", 0.4188, 0.2577, 0.6575], ["O", 0.254, 0.724, 0.7577], ["Ta", 0.6396, 0.2291, 0.5399], ["O", 0.6372, 0.8327, 0.3911], ["O", 0.9354, 0.9204, 0.8236], ["O", 0.6935, 0.8797, 0.6053], ["Al", 0.8999, 0.1874, 0.4688], ["O", 0.2546, 0.296, 0.3083], ["O", 0.6068, 0.8777, 0.5038], ["O", 0.8825, 0.0118, 0.6865], ["Al", 0.4694, 0.419, 0.5715], ["O", 0.0623, 0.8856, 0.2286], ["O", 0.6429, 0.0449, 0.6899], ["Al", 0.0736, 0.6649, 0.7529], ["O", 0.4879, 0.0162, 0.7931], ["Ta", 0.8394, 0.1865, 0.8492], ["O", 0.1255, 0.41, 0.2504], ["O", 0.8447, 0.8217, 0.5261], ["O", 0.2325, 0.1927, 0.6605], ["O", 0.2523, 0.582, 0.6733], ["O", 0.7046, 0.9951, 0.3055], ["O", 0.8908, 0.1695, 0.2383], ["Al", 0.5024, 0.6668, 0.8598], ["O", 0.4272, 0.5815, 0.3378], ["Al", 0.0553, 0.4808, 0.2951], ["O", 0.3936, 0.5158, 0.7542], ["Ta", 0.8187, 0.726, 0.8228], ["O", 0.0984, 0.6606, 0.2821], ["O", 0.4117, 0.7692, 0.5908], ["Al", 0.4569, 0.7158, 0.3827], ["O", 0.4922, 0.269, 0.4082], ["Al", 0.5186, 0.9109, 0.8351], ["Al", 0.0655, 0.513, 0.6591], ["Ta", 0.746, 0.8683, 0.4644], ["O", 0.5733, 0.6003, 0.5564], ["Ta", 0.4124, 0.3232, 0.8576], ["O", 0.4201, 0.3813, 0.5034], ["H", 0.1159, 0.0359, 0.2189], ["H", 0.1661, 0.704, 0.2543], ["H", 0.5504, 0.9475, 0.2297], ["H", 0.6026, 0.264, 0.2115], ["H", 0.1877, 0.6634, 0.8737], ["H", 0.6376, 0.3126, 0.8839], ["H", 0.7605, 0.5423, 0.9007], ["H", 0.422, 0.7952, 0.9232]]}, "definitions": "The barrier for holes is the channel's valence edge less the insulator's, and that for electrons is the insulator's conduction edge less the channel's. By our own rule, the glass's valence edge passes over one filled level for every 20 anions, which in oxides usually puts it 0.2 to 0.7 eV under the highest, and with nitrogen can put it further. Its conduction edge passes over up to as many empty levels that are spread over fewer than ten atoms.", "run_times": ["r²SCAN and HSE06 on the channel in our DFT code, 2 runs (3 to 12 atoms): 22 to 28 s each on 16 vCPUs (AMD EPYC, Intel Xeon).", "melt, quench and vibrations of the glass with PET-MAD, 6 runs (108 atoms): 1,697 to 1,790 s each on 4 vCPUs (AMD EPYC).", "r²SCAN relaxation of the glass in our DFT code, 6 runs (108 atoms): 125 to 575 s each on 16 vCPUs (AMD EPYC).", "levels of the glass in our DFT code, once with HSE06 and twice with dielectric-dependent PBE0, 6 runs (108 atoms): 189 to 618 s each on 16 vCPUs (AMD EPYC, Intel Xeon).", "melt and quench of the film with PET-MAD, 16 runs (132 atoms): 754 to 1,590 s each on 4 vCPUs (Intel Xeon).", "relaxation of the sheet on the film with PET-MAD and D3, 16 runs (168 atoms): 321 to 772 s each on 4 vCPUs (AMD EPYC).", "r²SCAN+rVV10 relaxation of the stack in our DFT code, 16 runs (168 atoms): 78 to 304 s each on 16 vCPUs (AMD EPYC, Intel Xeon)."]}